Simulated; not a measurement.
{"formula": "BaSrTi2O6", "space_group": "I4mm", "property": "infrared spectrum", "method": {"name": "r²SCAN, from the harmonic vibrations at Γ and the Born charges", "program": "dft", "known_error": "In our tests of r²SCAN on 200 measured infrared and Raman lines of 41 crystals, half of the frequencies were within 1.6% and nine in ten within 7%, soft ones worst, but no intensity was compared with a measurement."}, "notes": ["The lines are at their harmonic, transverse frequencies, and a negative one is imaginary. Stability away from Γ wasn't calculated. Intensities are areas, averaged over directions and for a mole of the formula as it's written. A relative one has the largest as 100, and is null where symmetry forbids the line. Brackets give the direction of the field that is absorbed. Only the main shares of the kinetic energy are given. A line with no motion named may still stretch bonds.", "The remaining notes are on the crystal's structure and ground state.", "The gap in r²SCAN is typically 20 to 30% too narrow, by our tests."], "caution": "Some of these results are doubtful; see the notes after them.", "structure": {"cell": {"a": 5.574, "c": 8.021}, "sites": [["Ba", "2a", 0, 0, 0], ["Sr", "2a", 0, 0, 0.4944], ["Ti", "4b", 0, 0.5, 0.2428], ["O", "4b", 0, 0.5, 0.0125], ["O", "8c", 0.2489, 0.2489, 0.2593]], "relaxed_in": "r²SCAN", "starting_structure": "an ordered model of a disordered alloy, made by putting other elements into a structure from the Materials Project or the Crystallography Open Database and relaxing it with the learned potential PET-OMat"}, "values": {"infrared_active_lines": 13, "strongest_line_cm-1": null, "as_calculated_for_the_unstable_structure": {"strongest_line_cm-1": null, "its_intensity_km_per_mol": null, "total_intensity_km_per_mol": 18871, "highest_polar_longitudinal_frequency_cm-1": 751, "lines": [{"frequency_cm-1": -93, "symmetry": "E (⊥ c)", "relative_intensity": 100, "raman_active": true, "kinetic_energy": "O 59%, Ti 38%", "motion": "stretches Ti–O"}, {"frequency_cm-1": 111, "symmetry": "E (⊥ c)", "relative_intensity": 0, "raman_active": true, "kinetic_energy": "O 99%"}, {"frequency_cm-1": 112, "symmetry": "B2", "relative_intensity": null, "raman_active": true, "kinetic_energy": "O 100%"}, {"frequency_cm-1": 119, "symmetry": "A1 (∥ c)", "relative_intensity": 2, "raman_active": true, "kinetic_energy": "Sr 77%"}, {"frequency_cm-1": 132, "symmetry": "E (⊥ c)", "relative_intensity": 1, "raman_active": true, "kinetic_energy": "Sr 74%, Ba 16%"}, {"frequency_cm-1": 166, "symmetry": "A1 (∥ c)", "relative_intensity": 4, "raman_active": true, "kinetic_energy": "Ba 54%, O 31%"}, {"frequency_cm-1": 172, "symmetry": "E (⊥ c)", "relative_intensity": 1, "raman_active": true, "kinetic_energy": "Ba 51%, Ti 28%, O 20%"}, {"frequency_cm-1": 291, "symmetry": "B2", "relative_intensity": null, "raman_active": true, "kinetic_energy": "O 100%"}, {"frequency_cm-1": 295, "symmetry": "E (⊥ c)", "relative_intensity": 0, "raman_active": true, "kinetic_energy": "O 100%"}, {"frequency_cm-1": 296, "symmetry": "A1 (∥ c)", "relative_intensity": 28, "raman_active": true, "kinetic_energy": "Ti 60%, O 38%", "motion": "stretches Ti–O"}, {"frequency_cm-1": 301, "symmetry": "B1", "relative_intensity": null, "raman_active": true, "kinetic_energy": "Ti 61%, O 39%", "motion": "stretches Ti–O"}, {"frequency_cm-1": 414, "symmetry": "E (⊥ c)", "relative_intensity": 0, "raman_active": true, "kinetic_energy": "Ti 88%"}, {"frequency_cm-1": 418, "symmetry": "A2", "relative_intensity": null, "raman_active": false, "kinetic_energy": "O 100%", "motion": "stretches Ti–O"}, {"frequency_cm-1": 435, "symmetry": "E (⊥ c)", "relative_intensity": 0, "raman_active": true, "kinetic_energy": "O 88%"}, {"frequency_cm-1": 445, "symmetry": "A1 (∥ c)", "relative_intensity": 0, "raman_active": true, "kinetic_energy": "O 100%"}, {"frequency_cm-1": 498, "symmetry": "E (⊥ c)", "relative_intensity": 8, "raman_active": true, "kinetic_energy": "O 99%", "motion": "stretches Ti–O"}, {"frequency_cm-1": 540, "symmetry": "A1 (∥ c)", "relative_intensity": 9, "raman_active": true, "kinetic_energy": "O 99%", "motion": "stretches Ti–O"}, {"frequency_cm-1": 566, "symmetry": "B1", "relative_intensity": null, "raman_active": true, "kinetic_energy": "O 63%, Ti 37%", "motion": "stretches Ti–O"}, {"frequency_cm-1": 803, "symmetry": "B1", "relative_intensity": null, "raman_active": true, "kinetic_energy": "O 98%", "motion": "stretches Ti–O"}]}}, "ground_state": {"method": "r²SCAN", "program": "dft", "energy_above_hull_meV_per_atom": 10, "magnetic_order": "none"}, "notes_on_the_results": {"notes": ["By symmetry, the optical modes are 3B1 + 2B2, seen in Raman spectra alone; 5A1 + 8E, seen in both Raman and infrared spectra; and A2, seen in neither.", "The mode at 93i cm⁻¹ would give the strongest line if its frequency were real. No line or strength counts as a value, since the structure is unstable.", "The Born charges, as means over directions and each element's atoms, are 2.73 for Ba, 2.56 for Sr, 6.59 for Ti and −3.08 for O.", "An imaginary frequency means that in r²SCAN the crystal would distort along that vibration. Moving the atoms along the vibration at 93i cm⁻¹ would lower the space group to Cm, or further, depending on how its components are combined."]}, "run_times": {"this_property": ["r²SCAN DFPT Γ-point phonons, permittivity and Born charges with their ground state (10 atoms, 5×5×5 k-mesh, 5×5×5 k-mesh for the density and further k-points of its own for the field's response): 17 s on 16 vCPUs (AMD EPYC)."]}}